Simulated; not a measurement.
{"material": "amorphous Pr₀.₇Ta₀.₃O₁.₈ on GaN", "family": "amorphous insulators on GaN and silicon carbide", "design": {"channel": "GaN", "host": "Pr", "guest": "Ta", "share": 0.3, "nitrogen": 0}, "what": "band alignment of amorphous Pr₀.₇Ta₀.₃O₁.₈ on GaN(0001)", "method": "The line-up is the mean of 10 stacks in r²SCAN, and the insulator's edges are the median of 6 vibrating cells in dielectric-dependent PBE0. All were quenched with the learned potential PET-MAD. The channel's edges are HSE06's, with spin–orbit coupling. The code is our DFT code, but for the channel's lattice and spin–orbit shift and the permittivity, which are VASP's. The interfaces are abrupt, with no interlayer. A stack has a gap if r²SCAN gives it over 0.3 eV at its one k-point. The others are averaged in, and the barriers are unsound if they are the majority. The optical permittivity is from r²SCAN in VASP.", "check_against_measurements": {"summary": "Barriers for holes were compared with 18 photoemission values from three groups, mostly of simple oxides on GaN. A change of insulator within one group's values was 0.63 eV off, against 1.03 eV for predicting no change, but among the metal oxides alone it was hardly better than predicting no change. Barriers for electrons failed the same check (1.6 eV off, no better than no change), and oxynitrides, the interface's own dipole and the other properties are unchecked.", "properties": {"barrier for holes": {"bar": "missed, with an error in a change of 0.63 eV, where 0.5 was allowed and predicting no change gives 1.03", "least_change_taken_as_resolved": "0.65 eV"}}, "failed": {"barrier for electrons": "an error in a change of 1.63 eV, against a bar of 0.50 and 1.60 for predicting no change"}}, "known_limit": "Against 12 measured cases on GaN and SiC, ten of this method's conduction edges were within about 0.8 eV, as often high as low. MgO's was about 3 eV too low, and that of an oxide of Al and Ti 1.5 eV too high. So a change in the barrier for electrons between insulators was no better than predicting none. Where our DFT code holds a lanthanide's 4f shell in the core, it uses pslibrary's PAW files with an added f projector. That projector was set by agreement with VASP, so a repeat in VASP isn't wholly independent.", "caveats": ["The learned potential treated Pr as La. DFT has Pr with its 4f shell in the core, so the edges leave out any 4f levels.", "By our own rule, a cell is partly crystallised if its cations' strongest Bragg peak is over half a perfect crystal's. Glassy ones have 0.15 to 0.4 of it, and some lie between.", "The hybrid's gaps of these glasses can miss those of real films by about 2 eV either way. Silica's is 9.9 eV against a measured 8.9 (Afanas'ev and Stesmans, 2000), and MgO's barriers on GaN are 2.3 eV for holes and 0.1 for electrons, against a measured 1.2 and 2.8 (Supardan and colleagues, 2019)."], "percent_of_stacks_with_a_gap": 100.0, "channel_gap_ev": 3.154, "values": {"electron_barrier_ev": 1.675, "hole_barrier_ev": 0.615, "insulator_gap_ev": 5.444, "density_g_cm3": 6.797, "optical_permittivity": 3.998}, "standard_errors_of_sampling": {"electron_barrier_ev": 0.125, "hole_barrier_ev": 0.112, "insulator_gap_ev": 0.083, "density_g_cm3": 0.061, "optical_permittivity": 0.045}, "partly_crystallised_but_counted_with_the_rest": {"stacks": "0 of 10", "cells_of_the_glass": "0 of 6"}, "definitions": "The barrier for holes is the channel's valence edge less the insulator's, and that for electrons is the insulator's conduction edge less the channel's. By our own rule, the glass's valence edge passes over one filled level for every 20 anions, which in oxides usually puts it 0.2 to 0.7 eV under the highest, and with nitrogen can put it further. Its conduction edge passes over up to as many empty levels that are spread over fewer than ten atoms.", "run_times": ["r²SCAN and HSE06 on the channel's crystal in our DFT code (4 atoms): 11 s on 16 vCPUs (Intel Xeon).", "melt, quench and vibrations of the glass with PET-MAD, 6 runs (95 atoms): 2,023 to 2,176 s each on 4 vCPUs (AMD EPYC).", "r²SCAN relaxation of the glass in our DFT code, 6 runs (95 atoms): 211 to 457 s each on 16 vCPUs (Intel Xeon).", "levels of the glass in our DFT code, once with HSE06 and twice with dielectric-dependent PBE0, 6 runs (95 atoms): 240 to 368 s each on 16 vCPUs (AMD EPYC, Intel Xeon).", "melt and quench of the insulator on the channel with PET-MAD, 10 runs (278 atoms): 973 to 2,701 s each on 16 vCPUs (AMD EPYC).", "r²SCAN relaxation of the stack in our DFT code, 10 runs (368 atoms): 512 to 1,136 s each on 16 vCPUs (Intel Xeon)."]}